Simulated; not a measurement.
{"formula": "Zn2Ti3O8", "space_group": "P4_332", "property": "point defect", "of": {"defect": "Al on Ti's site"}, "method": {"name": "r²SCAN supercell at one k-point, searched from several starting structures in PBEsol, relaxed in VASP, given its energies by single points in our DFT code, corrected for its size, and set against HSE06's band edges", "program": "VASP 6.6.1 for the supercells' structures, with our DFT code for their energies, our DFT code for the band edges and the permittivity, and pydefect 0.10.1 for the correction", "known_error": "Twenty-four acceptors' levels were 0.26 eV from measured ones on average, and mostly too deep, and localised holes were up to 0.8 eV too deep; formation energies were 0.5 eV off for Schottky and Frenkel pairs, nearly all in halides, and a like calculation of neutral oxygen vacancies was 0.8 eV off. All those tests but the oxygen vacancies' had VASP's energies for the supercells, and not our DFT code's. The cells weren't relaxed again in our DFT code, which would usually change the energies only slightly. A capture's relaxation and emission peak are more sensitive to that."}, "notes": ["The remaining notes are on the crystal's structure and ground state.", "In a wide-gap oxide of Ti, V, Nb, Ta, Mo or W, the gap in r²SCAN is typically 0 to 15% below the measured edge of absorption, by our tests."], "caution": "Some of these results are doubtful; see the notes after them.", "structure": {"cell": {"a": 8.375}, "sites": [["Zn", "8c", 0.2565, 0.2565, 0.2565], ["Ti", "12d", 0.125, 0.3628, 0.8872], ["O", "8c", 0.3916, 0.3916, 0.3916], ["O", "24e", 0.1071, 0.1397, 0.3911]], "relaxed_in": "r²SCAN", "starting_structure": "a calculated one from the Open Quantum Materials Database"}, "values": {"host_band_gap_eV": 4.42, "stable_charges": null, "transition_levels": [{"charges": "+1/0", "above_valence_band_eV": null, "below_conduction_band_eV": null}, {"charges": "0/-1", "above_valence_band_eV": null, "below_conduction_band_eV": null}], "formation_energy_with_fermi_level_at_valence_band_top_eV": {"+1": null, "0": 2.07, "-1": 3.18}, "formation_energy_with_fermi_level_in_mid_gap_eV": 0.97, "growth_for_these_energies": {"favours_the_defect": "most", "chemical_potentials_from_elements_at_0_K_eV": {"Al": -6.85, "Ti": -7.85}, "in_equilibrium_with": ["O₂ gas at 1000 K and 1 bar", "solid ZnO from the Materials Project", "solid ZnAl₂O₄ from the Materials Project"]}, "unpaired_electrons": {"+1": null, "0": 1, "-1": 0}, "capture_of_a_carrier": {"charge_before": 0, "captures": "electron", "zero_phonon_line_eV": 3.31, "relaxation_energy_eV": 1.2, "mean_phonon_energy_meV": 56, "huang_rhys_factor": 21.4, "classical_barrier_to_nonradiative_capture_eV": 0.93, "emission_peak_if_radiative_eV": 2.11, "emission_width_at_300_K_eV": 0.68}}, "ground_state": {"method": "r²SCAN", "program": "our DFT code", "energy_above_hull_meV_per_atom": 0, "magnetic_order": "none"}, "notes_on_the_results": {"notes": ["Charges from +3 to −1 were calculated, in a supercell of 104 atoms whose images lie 11.8 Å apart. There, at one mean-value k-point, away from Γ, VASP relaxed 14 defect structures with PBEsol, and then, with r²SCAN, the best at each charge that the defect held. A relaxation stops, often at its first step in the second functional, once it is predicted to gain under 4 meV more in the first or 8 meV in the second, and that gain is counted. One that runs out of steps may have up to 50 meV left. The size correction (after Kumagai and Oba) uses a static permittivity of 23.", "Aligned by the mean electrostatic potential, HSE06's valence-band top lies 0.75 eV below r²SCAN's, and its conduction-band bottom 0.56 eV above r²SCAN's, whose gap is 3.11 eV with the supercell's settings. Unless it is said below, a deep level stays put while those edges move, so its depth changes by that edge's shift.", "The formation energies and levels are from single points in our DFT code with r²SCAN, at the same k-point, on the structures that VASP relaxed: the perfect cell's and the defect's at charges of +3, +2, +1, 0 and −1, and also as the trapped hole distorts it. The elements' energies are our DFT code's too, as the chemical potentials are. The structures, the spins, the orbitals that decide which states count and the relaxation that follows a capture are VASP's. So are r²SCAN's own gap and band edges above, and the energy by which the perfect crystal traps a carrier, which therefore compares only roughly with the energies here.", "The level (+1/0) isn't settled, since if the localised hole comes out too deep, it comes out too near the valence band. At the level (0/−1) the hole is localised on a single O (one with 1 Al, 1 Ti and 1 Zn neighbours). Its energy is taken from the orbital that it empties, in the distorted cell with that orbital filled, since r²SCAN would spread it out, and moves with the valence-band top from r²SCAN to HSE06.", "At a charge of −1, it has 6 O at 1.87 to 1.95 Å, where Ti had 6 O at 1.86 to 2.06 Å. At a charge of +1, it has 6 O at 1.82 to 1.96 Å, where Ti had 6 O at 1.86 to 2.06 Å, and lies 0.3 Å off the site, and one O atom has moved 0.9 Å off its site, and two O have formed a bond of 1.54 Å. At a charge of 0 the defect has the localised hole. 76% of its orbital is on one O. The O's bond to Al, of 1.87 Å, lengthens by 0.04 Å, its bond to Ti, of 1.89 Å, lengthens by 0.32 Å, and its bond to Zn, of 1.92 Å, lengthens by 0.03 Å.", "At a charge of 0 the defect can capture an electron from the conduction-band bottom, which frees 3.31 eV. The atoms then move, by 2.3 amu^½ Å in mass-weighted distance, and give 1.20 eV to phonons, so the emission peaks at 2.11 eV. Of that relaxation, 0.30 eV is the correction for the cell's size, mostly for the ions' polarisation beyond it. The motion and its forces are only those within the cell. By the forces that set off that motion, the phonons' mean energy is 56 meV, and so the Huang–Rhys factor is 21. That makes the band 0.61 eV wide at half its height in the cold, and 0.68 eV at 300 K. The two states' parabolas cross 0.93 eV up, which is the classical barrier to capture without light. Any error in HSE06's gap passes into these energies. Stiff modes rule the phonons' mean energy, so the Huang–Rhys factor is a lower bound. In our tests in GaN, this method's emission peaks were 0.15 to 0.9 eV too low.", "A state at a charge of +2 isn't counted, since this method can't put a further, loosely held hole on the same footing as the trapped first one.", "By this method a hole also traps itself in the perfect crystal, by 0.45 eV, so no more than the rest of its depth binds it to the defect.", "O₂ is taken as no richer than at 1000 K and 1 bar, and all else is at 0 K. With the Fermi level less than 1.24 eV below the conduction-band bottom its energy is below zero, so it would form until it had pushed the Fermi level back.", "The charge 0 is stable by only 0.18 eV, which is within this method's error, so it may not be stable at all. This Al has no valence electron left to give once the defect's charge is −1, so at +1 the further holes are on the host's atoms. Only the nearest neighbours are listed, so longer bonds may be left out. In such a compound of Ti, HSE06's gap may be too wide as well as too narrow, and the levels' depths err with it. The edges' error also passes into the formation energies of charged states, and of those with a shallow or localised carrier.", "With two or more holes, this defect may have a lower structure than the search found, since two O atoms can then bond, and not every pair was tried. So the values that this is likeliest to change aren't given, and the others are for the structures that were found.", "The remaining notes are on the crystal's structure and ground state.", "Learned potentials relaxed some other structures of this formula and put them higher, and DFT didn't calculate them, so one may still be lower."]}, "run_times": {"this_property": ["Our DFT code, r²SCAN single point, 8 runs: from 46 s (52 atoms, 3×3×3 k-mesh) to 3.4 min (104 atoms, 1 k-point, spin-polarised) on 4 vCPUs (Intel Xeon), summing to 16 min.", "Our DFT code, HSE06 single point with band energies (52 atoms, 3×3×3 k-mesh, bands at 1 k-point): 3.3 min on 32 vCPUs (AMD EPYC).", "Our DFT code, r²SCAN single point with band energies (52 atoms, 32 k-points, bands at 4 k-points): 13 s on 16 vCPUs (AMD EPYC).", "Our DFT code, r²SCAN single point with band energies (52 atoms, 32 k-points, bands at 12 k-points): 43 s on 4 vCPUs (Intel Xeon).", "Our DFT code, r²SCAN DFPT Γ-point phonons, permittivity and Born charges with their ground state (52 atoms, 3×3×3 k-mesh, further k-points of its own for the field's response): 6.8 min on 4 vCPUs (AMD EPYC 9R45).", "pydefect, finite-size charge corrections, 24 runs: 2 to 4 s each on 4 vCPUs (AMD EPYC), summing to 76 s.", "Its runs, timed or not, include those on the perfect crystal, and any on an element, but not those behind its hull of competing phases."]}}